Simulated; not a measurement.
{"formula": "C19H12F6O", "space_group": "Pc", "property": "relaxed structure and formation energy", "method": {"name": "r²SCAN+rVV10", "program": "dft", "known_error": "On molecular and organic crystals with hydrogen in our tests, none with a Hubbard U, it put 14 formation energies 0.1 eV per atom below their measured enthalpies, and made volumes 5% too small, on average. Its competing phases and elements may have used any of our builds. Put on one zero, their energies agreed within 0.13 meV per atom in nine of ten, but about one magnetic run in fifty ended in another state."}, "notes": ["The hull is built from a list of measured and predicted phases of these elements, in the same method. Most of those were relaxed by a learned potential and then loosely by DFT, which in a few left the potential's cell as it was.", "The formation energy leaves out zero-point energy, which matters with so much hydrogen.", "The cohesive energy is relative to free atoms, and not to free molecules.", "An organic compound can lie far above the hull and still keep, since its bonds change only over high barriers.", "The groups are judged by their atoms' distances, and leave out bonds to metals.", "A label such as C1 counts that element's sites, in the structure's order.", "The formation energy is relative to graphite, H₂ molecules, O₂ molecules and F₂ molecules.", "Our list of phases has no other structure of this formula, so none was compared."], "caution": "Some of these results are doubtful; see the notes after them.", "structure": {"cell": {"a": 10.987, "b": 4.62, "c": 14.941, "beta": 101.11}, "sites": [["C", "2a", 0, 0.0069, 0], ["C", "2a", 0.049, 0.1323, 0.5776], ["C", "2a", 0.15, 0.3441, 0.579], ["C", "2a", 0.1924, 0.4955, 0.6661], ["C", "2a", 0.2664, 0.0964, 0.3234], ["C", "2a", 0.2862, 0.3134, 0.1744], ["C", "2a", 0.3077, 0.0861, 0.8965], ["C", "2a", 0.3341, 0.1361, 0.2537], ["C", "2a", 0.4189, 0.2347, 0.9022], ["C", "2a", 0.4481, -0.0121, 0.2619], ["C", "2a", 0.4892, 0.1947, 0.8353], ["C", "2a", 0.528, 0.0268, 0.1921], ["C", "2a", 0.7124, 0.3568, 0.4674], ["C", "2a", 0.7481, 0.4991, 0.0498], ["C", "2a", 0.7698, 0.4232, 0.3949], ["C", "2a", 0.8408, 0.2916, 0.0597], ["C", "2a", 0.8624, 0.3677, 0.9046], ["C", "2a", 0.9012, 0.2211, 0.9881], ["C", "2a", 0.923, 0.3086, 0.8247], ["H", "2a", 0.0175, 0.0957, 0.6412], ["H", "2a", 0.0402, 0.0488, 0.4414], ["H", "2a", 0.1461, 0.4463, 0.7221], ["H", "2a", 0.1789, 0.208, 0.3195], ["H", "2a", 0.2525, 0.1162, 0.9484], ["H", "2a", 0.328, 0.2893, 0.1146], ["H", "2a", 0.4503, 0.3822, 0.9584], ["H", "2a", 0.5765, 0.3067, 0.8399], ["H", "2a", 0.6402, 0.1934, 0.4593], ["H", "2a", 0.7038, 0.549, 0.1066], ["H", "2a", 0.7427, 0.3119, 0.3304], ["H", "2a", 0.8666, 0.1802, 0.1243], ["O", "2a", 0.1948, 0.3926, 0.5111], ["F", "2a", 0.0447, 0.3772, 0.8425], ["F", "2a", 0.478, 0.0876, 0.61], ["F", "2a", 0.5496, 0.3101, 0.1771], ["F", "2a", 0.6409, 0.0963, 0.7175], ["F", "2a", 0.8714, 0.4589, 0.7501], ["F", "2a", 0.9168, 0.0263, 0.7989]], "relaxed_in": "r²SCAN+rVV10", "before_relaxation": {"source": "a measured one from the Crystallography Open Database", "space_group": "Pc", "cell": {"a": 11.312, "b": 4.791, "c": 15.17, "beta": 101.83}, "sites": [["C", "2a", 0, 0.0004, 0], ["C", "2a", 0.0458, 0.1426, 0.5725], ["C", "2a", 0.1457, 0.3412, 0.5757], ["C", "2a", 0.1885, 0.4955, 0.6591], ["C", "2a", 0.2687, 0.1146, 0.3142], ["C", "2a", 0.2798, 0.3279, 0.1677], ["C", "2a", 0.3113, 0.0554, 0.8859], ["C", "2a", 0.3295, 0.1544, 0.2457], ["C", "2a", 0.417, 0.1949, 0.891], ["C", "2a", 0.44, 0.0153, 0.2523], ["C", "2a", 0.4819, 0.156, 0.8256], ["C", "2a", 0.514, 0.0485, 0.1835], ["C", "2a", 0.7158, 0.4054, 0.4677], ["C", "2a", 0.7522, 0.4561, 0.0477], ["C", "2a", 0.7699, 0.4632, 0.3972], ["C", "2a", 0.8445, 0.2652, 0.0575], ["C", "2a", 0.8624, 0.3434, 0.9062], ["C", "2a", 0.9023, 0.2035, 0.9876], ["C", "2a", 0.9189, 0.2939, 0.8272], ["H", "2a", 0.014, 0.1177, 0.6238], ["H", "2a", 0.0342, 0.0317, 0.4501], ["H", "2a", 0.1506, 0.4688, 0.7074], ["H", "2a", 0.1957, 0.2067, 0.3116], ["H", "2a", 0.268, 0.0756, 0.9314], ["H", "2a", 0.3167, 0.3123, 0.1185], ["H", "2a", 0.4448, 0.316, 0.9386], ["H", "2a", 0.5558, 0.2461, 0.8303], ["H", "2a", 0.6546, 0.2728, 0.4614], ["H", "2a", 0.7144, 0.4916, 0.0955], ["H", "2a", 0.7443, 0.3716, 0.3426], ["H", "2a", 0.8689, 0.1747, 0.1124], ["O", "2a", 0.1897, 0.3784, 0.5101], ["F", "2a", 0.0334, 0.361, 0.8419], ["F", "2a", 0.4637, 0.059, 0.6047], ["F", "2a", 0.5369, 0.3147, 0.1681], ["F", "2a", 0.6219, 0.0699, 0.7063], ["F", "2a", 0.8654, 0.4362, 0.7548], ["F", "2a", 0.9119, 0.0282, 0.8003]]}}, "values": {"formation_energy_eV_per_atom": -0.4, "energy_above_hull_meV_per_atom": 256, "cohesive_energy_eV_per_atom": 5.21, "band_gap_eV": 1.96, "gap_is_direct": false, "least_direct_gap_eV": 2.31, "density_g_per_cm3": 1.65, "volume_Å3_per_atom": 9.79, "magnetic_order": "none", "covalent_groups_of_non_metals_per_formula_unit": {"C19H12F6O": 1}, "dimensions_of_bonding": 0, "is_polar": true, "nearest_neighbours_Å": {"C–H": 1.08, "C–O": 1.23, "C–C": 1.34, "C–F": 1.34}, "neighbours": {"C1, C2, C4, C5, C6, C7, C9, C11, C13, C14, C15 and C16": "1 H at 1.08 to 1.09 Å and 2 C at 1.34 to 1.48 Å (C–C–C 120 to 127°)", "C3": "1 O at 1.23 Å and 2 C at 1.47 and 1.48 Å", "C8, C10, C17 and C18": "3 C at 1.39 to 1.50 Å", "C12 and C19": "3 F at 1.34 to 1.36 Å and 1 C at 1.50 Å", "H1, H2, H3, H4, H5, H6, H7, H8, H9, H10, H11 and H12": "1 C at 1.08 to 1.09 Å", "O": "1 C at 1.23 Å", "F1, F2, F3, F4, F5 and F6": "1 C at 1.34 to 1.36 Å"}, "lowest_mixture_of_other_formulas": [{"formula": "C", "share_of_atoms": 0.474}, {"formula": "(H3O)(HF)3F", "space_group": "P-1", "share_of_atoms": 0.289, "formation_energy_eV_per_atom": -1.541, "structure_is_from": "the Materials Project"}, {"formula": "CH4", "space_group": "I-43m", "share_of_atoms": 0.132, "formation_energy_eV_per_atom": -0.258, "structure_is_from": "the Materials Project"}, {"formula": "HF", "space_group": "Cmc2_1", "share_of_atoms": 0.105, "formation_energy_eV_per_atom": -1.678, "structure_is_from": "our own calculations"}], "energy_above_that_mixture_meV_per_atom": 256}, "measured": ["Measured at 298 K: a = 11.312 Å, b = 4.791 Å, c = 15.170 Å and β = 101.83° (Park et al., Acta Crystallographica E, 2013; COD 2237435). The relaxed volume is 7.5% smaller. In the measured cell, the relaxed fractional coordinates put every atom but H within 0.26 Å of its measured place, and every H within 0.44 Å. A measured place of H is often rough, above all where it was found with X-rays, which hardly see H and put it too near the atom that it is bonded to. One C atom's 3 nearest F in the measured crystal lie at a mean of 1.33 Å, and in the relaxed one the same atoms lie at a mean of 1.35 Å. Either the calculation or the measurement may be at fault, since published coordinates are often much less sure than the cell."], "notes_on_the_results": {"notes": ["DFT reaches this structure both by itself and after a learned potential has taken the relaxation's first steps. No distortion of lower symmetry was looked for, except any that an order of spins or orbitals brings, so the crystal may be unstable against one.", "Its volume ends 8% smaller than in the measured structure from which it began. The calculation leaves out thermal and zero-point expansion.", "The strongest bonds, judged by their lengths, form separate C₁₉H₁₂OF₆ groups, and the shortest contact between those is H–F at 2.31 Å. Between atoms other than H it is F–F at 2.74 Å.", "No moments survive from a start with parallel spins.", "The band gap is indirect, from the zone-boundary point k = (0.5, 0.5, 0) to the zone-boundary point k = (0.5, 0, 0). The least direct gap lies at the zone-boundary point k = (0, 0.5, 0). Here k is in the reciprocal axes of the conventional cell.", "In our tests on crystals of molecules, so narrow a gap in r²SCAN+rVV10 was typically 25 to 40% narrower than HSE06's, which may itself be too narrow."]}, "run_times": {"relaxation_and_ground_state": ["The learned potential PET-MAD, first guess at the structure, which DFT may not use (76 atoms): 70 s on 4 vCPUs (AMD EPYC).", "r²SCAN+rVV10 single point, 2 runs (76 atoms, 12 k-points, spin-polarised): 34 to 95 s each on 16 vCPUs (Intel Xeon).", "r²SCAN+rVV10 relaxation, 4 runs (76 atoms): from 34 s (15 k-points, 6 steps) to 70 s (12 k-points, 13 steps) on 16 vCPUs (Intel Xeon), summing to 3.5 min.", "r²SCAN+rVV10 single point with band energies, 2 runs (76 atoms, 16 k-points): 40 s (bands at 15 k-points) and 94 s (bands at 45 k-points) on 16 vCPUs (Intel Xeon).", "Together these used 2.2 vCPU-hours."]}}